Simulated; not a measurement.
{"formula": "C12H32S2Si4", "space_group": "P-1", "property": "electric field gradients and quadrupole couplings", "method": {"name": "r²SCAN+rVV10", "program": "dft", "known_error": "In our tests on 74 crystals, 83 quadrupole couplings of various elements lay typically 10% from the measured ones, and within 25% four times in five, though small ones can be far off."}, "notes": ["The gradients are for atoms at rest. Vzz is the tensor's principal value of largest size. A coupling is the size of eQVzz/h, for the isotope's tabulated quadrupole moment Q (Stone, IAEA, INDC(NDS)-0833, 2021). A site's number counts its element's sites in the structure's order.", "Our tests had no ²H. Where water or a CH₃, NH₃ or NH₄ group turns, a measured coupling is an average, and can be far smaller.", "The remaining notes are on the crystal's structure and ground state.", "In a crystal of molecules, the gap in r²SCAN+rVV10 was typically 35 to 45% narrower than by G₀W₀ in our tests."], "structure": {"cell": {"a": 6.145, "b": 7.845, "c": 11.075, "alpha": 103.46, "beta": 93.32, "gamma": 107.71}, "sites": [["Si", "2i", 0.134, 0.3868, 0.2127], ["Si", "2i", 0.1586, 0.1413, 0.2942], ["C", "2i", 0.0412, 0.556, 0.3307], ["C", "2i", 0.0899, 0.7082, 0.9325], ["C", "2i", 0.1183, 0.9719, 0.6499], ["C", "2i", 0.2291, 0.9614, 0.1703], ["C", "2i", 0.4013, 0.2314, 0.4281], ["C", "2i", 0.421, 0.5116, 0.1716], ["H", "2i", 0.0024, 0.656, 0.286], ["H", "2i", 0.1127, 0.5118, 0.6317], ["H", "2i", 0.1084, 0.0901, 0.6163], ["H", "2i", 0.1789, 0.631, 0.4093], ["H", "2i", 0.154, 0.5991, 0.9499], ["H", "2i", 0.154, 0.8739, 0.5723], ["H", "2i", 0.2348, 0.8193, 0.9165], ["H", "2i", 0.2648, 0.0223, 0.7245], ["H", "2i", 0.3156, 0.8831, 0.2139], ["H", "2i", 0.3468, 0.0333, 0.1138], ["H", "2i", 0.3723, 0.3357, 0.5041], ["H", "2i", 0.4113, 0.6224, 0.1294], ["H", "2i", 0.4201, 0.1195, 0.4666], ["H", "2i", 0.4845, 0.4182, 0.1047], ["H", "2i", 0.4356, 0.7045, 0.6033], ["H", "2i", 0.449, 0.425, 0.7452], ["S", "2i", 0.0284, 0.1936, 0.933]], "relaxed_in": "r²SCAN+rVV10", "starting_structure": "a measured one from the Crystallography Open Database"}, "values": {"sites": {"Si1": {"Vzz_1e21_V_per_m2": 1.12, "asymmetry": 0.29}, "Si2": {"Vzz_1e21_V_per_m2": 1.3, "asymmetry": 0.57}, "C1": {"Vzz_1e21_V_per_m2": -0.91, "asymmetry": 0.33}, "C2": {"Vzz_1e21_V_per_m2": 2.65, "asymmetry": 0.51}, "C3": {"Vzz_1e21_V_per_m2": -0.94, "asymmetry": 0.06}, "C4": {"Vzz_1e21_V_per_m2": 2.54, "asymmetry": 0.59}, "C5": {"Vzz_1e21_V_per_m2": -1.06, "asymmetry": 0.08}, "C6": {"Vzz_1e21_V_per_m2": -0.93, "asymmetry": 0.08}, "H1": {"Vzz_1e21_V_per_m2": 2.8, "asymmetry": 0.03, "isotope": "2H", "quadrupole_coupling_size_MHz": 0.193, "highest_NQR_line_MHz": 0.147}, "H2": {"Vzz_1e21_V_per_m2": 2.91, "asymmetry": 0.02, "isotope": "2H", "quadrupole_coupling_size_MHz": 0.201, "highest_NQR_line_MHz": 0.152}, "H3": {"Vzz_1e21_V_per_m2": 2.86, "asymmetry": 0.03, "isotope": "2H", "quadrupole_coupling_size_MHz": 0.198, "highest_NQR_line_MHz": 0.15}, "H4": {"Vzz_1e21_V_per_m2": 2.86, "asymmetry": 0.02, "isotope": "2H", "quadrupole_coupling_size_MHz": 0.198, "highest_NQR_line_MHz": 0.15}, "H5": {"Vzz_1e21_V_per_m2": 2.73, "asymmetry": 0.06, "isotope": "2H", "quadrupole_coupling_size_MHz": 0.189, "highest_NQR_line_MHz": 0.144}, "H6": {"Vzz_1e21_V_per_m2": 2.87, "asymmetry": 0.03, "isotope": "2H", "quadrupole_coupling_size_MHz": 0.198, "highest_NQR_line_MHz": 0.15}, "H7": {"Vzz_1e21_V_per_m2": 2.78, "asymmetry": 0.05, "isotope": "2H", "quadrupole_coupling_size_MHz": 0.192, "highest_NQR_line_MHz": 0.146}, "H8": {"Vzz_1e21_V_per_m2": 2.86, "asymmetry": 0.03, "isotope": "2H", "quadrupole_coupling_size_MHz": 0.198, "highest_NQR_line_MHz": 0.15}, "H9": {"Vzz_1e21_V_per_m2": 2.77, "asymmetry": 0.05, "isotope": "2H", "quadrupole_coupling_size_MHz": 0.191, "highest_NQR_line_MHz": 0.146}, "H10": {"Vzz_1e21_V_per_m2": 2.77, "asymmetry": 0.05, "isotope": "2H", "quadrupole_coupling_size_MHz": 0.192, "highest_NQR_line_MHz": 0.146}, "H11": {"Vzz_1e21_V_per_m2": 2.87, "asymmetry": 0.03, "isotope": "2H", "quadrupole_coupling_size_MHz": 0.198, "highest_NQR_line_MHz": 0.15}, "H12": {"Vzz_1e21_V_per_m2": 2.86, "asymmetry": 0.04, "isotope": "2H", "quadrupole_coupling_size_MHz": 0.198, "highest_NQR_line_MHz": 0.15}, "H13": {"Vzz_1e21_V_per_m2": 2.86, "asymmetry": 0.03, "isotope": "2H", "quadrupole_coupling_size_MHz": 0.197, "highest_NQR_line_MHz": 0.149}, "H14": {"Vzz_1e21_V_per_m2": 2.87, "asymmetry": 0.03, "isotope": "2H", "quadrupole_coupling_size_MHz": 0.198, "highest_NQR_line_MHz": 0.15}, "H15": {"Vzz_1e21_V_per_m2": 2.89, "asymmetry": 0.03, "isotope": "2H", "quadrupole_coupling_size_MHz": 0.2, "highest_NQR_line_MHz": 0.151}, "H16": {"Vzz_1e21_V_per_m2": 2.88, "asymmetry": 0.03, "isotope": "2H", "quadrupole_coupling_size_MHz": 0.199, "highest_NQR_line_MHz": 0.15}, "S": {"Vzz_1e21_V_per_m2": -27.2, "asymmetry": 0.67, "Vzz_axis": "at 90° to its shortest bond (to C)", "isotope": "33S", "quadrupole_coupling_size_MHz": 45.7, "highest_NQR_line_MHz": 24.5}}}, "ground_state": {"method": "r²SCAN+rVV10", "program": "dft", "energy_above_hull_meV_per_atom": 116, "magnetic_order": "none"}, "notes_on_the_results": {"notes": ["By Löwdin's projections, S's p orbital along the axis of Vzz holds 1.90 electrons, and the two across it 1.14 each on average. These counts move charge from anions to cations, so they compare only between sites with like neighbours, and to about 0.03 electron. In our tests such counts followed large changes of a gradient, but not always those of about 10%.", "The remaining notes are on the crystal's structure and ground state.", "Its volume ends 5% smaller than in the measured structure from which it began. The calculation leaves out thermal and zero-point expansion."]}, "run_times": {"this_property": ["r²SCAN+rVV10 single point with electric field gradients (50 atoms, 90 k-points): 14 s on 16 vCPUs (AMD EPYC).", "r²SCAN+rVV10 single point (50 atoms, 90 k-points): 27 s on 16 vCPUs (AMD EPYC).", "Together these used 11 vCPU-minutes."]}}